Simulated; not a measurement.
{"material": "MnAlGe on 3C-SiC(001)", "family": "contacts to silicon carbide", "design": {"semiconductor": "3C-SiC", "face": "(001)", "contact": "MnAlGe"}, "method": "Our DFT code. The contact is strained by up to 7% to fit the semiconductor's face, in up to eight orientations. For each, the learned potential PET-MAD searches where the two crystals end and how their outer atoms lie. Cells are ranked by its interface energy plus its energy for straining 1 nm of the contact. The lowest four, of those within 0.4 J/m² of the lowest, are relaxed in r²SCAN with PAW at 480 eV. Each alternates semiconductor and contact, with no vacuum and two interfaces, which are searched separately. Unless the face is polar, its barrier is the mean of the two. The electrostatic potential in the semiconductor's middle places the bulk's HSE06 band edges against r²SCAN's Fermi level, and the result is the mean over the cells. A cell's k-mesh is shifted to leave out the zone's centre and its other high-symmetry points, so that r²SCAN's narrow gap holds the Fermi level back less. VASP supplied the edges' small steps from the k-mesh to the true extrema, and the valence edge's rise by spin–orbit coupling.", "check_against_measurements": {"summary": "This method failed its comparison with measurements on such contacts. Against 8 published barriers of cleanly laid or reacted contacts on bare 6H-SiC, it was 0.39 eV off (root mean square), and 0.18 eV too high on average. Seven more, on oxygen-covered 3C-SiC, were 0.71 eV too low. Over all 15, the difference between two contacts was 0.51 eV off, which is worse than the 0.41 eV of predicting none, and had the right sign in only 12 of 23 pairs that differ by 0.2 eV or more. Most compounds, and interface energies, are unchecked. The calculated gaps are 0.11 to 0.14 eV under the measured ones in Hara's thesis (Kyoto University). So these values are this method's, and aren't known to be a real contact's.", "properties": {}}, "no_result": "2 of its 2 cells gave no result, as their electrons didn't reach self-consistency, their distances or energies were impossible, or their runs were lost.", "run_times": ["structure search with the learned potential PET-MAD, 2 runs (209 to 228 atoms): 676 to 1,166 s each on 16 vCPUs (AMD EPYC, Intel Xeon)."]}